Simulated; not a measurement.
{"formula": "CoPt3O8", "space_group": "R-3m", "property": "refractive index and optical absorption", "method": {"name": "r²SCAN+rVV10 by independent particles, moved to HSE06's gap, without excitons, local fields, phonons or spin–orbit coupling", "program": "dft", "known_error": "We have no test on magnets, and in our tests on 54 other crystals with direct gaps over 1.2 eV, it missed the refractive index measured below the gap by 3% on average."}, "notes": ["Spin–orbit coupling, which is left out, narrows the band gap by an estimated 0.05 eV, and may move the onsets by as much.", "HSE06 can hold up moments and open a false gap in a compound that is really a metal, as many with one d electron or a mixed valence are.", "The onsets share the error of HSE06's gap. In our tests on 44 magnetic insulators of 3d metals, HSE06 missed the measured gap, mostly an edge of absorption, by 0.7 eV on average, and was usually too wide.", "The remaining notes are on the crystal's structure and ground state.", "Without a U, the gap in r²SCAN+rVV10 of a compound with moments on an open d shell can be several times too narrow.", "r²SCAN+rVV10 can choose the wrong magnetic order, or give one to a crystal that really has none."], "caution": "Some of these results are doubtful; see the notes after them.", "values": {"refractive_index_at_long_wavelengths": 2.8, "electronic_permittivity": 7.82, "refractive_index_at_589_nm": 3.81, "refractive_index_at_589_nm_by_polarisation": {"across c": 4.36, "along c": 2.36}, "birefringence_at_long_wavelengths": 0.876, "birefringence_at_589_nm": 2.001, "abbe_number": null, "onset_of_direct_absorption_at_1_per_μm_eV": 2.16, "onset_above_band_gap_eV": 0.0, "onset_of_direct_absorption_at_10_per_μm_eV": 2.17, "direct_absorption_at_589_nm_per_μm": 0, "efficiency_of_an_ideal_solar_cell_0.5_μm_thick_by_direct_absorption_percent": 19.5}, "structure": {"cell": {"a": 6.081, "c": 12.753}, "sites": [["Co", "3a", 0, 0, 0], ["Pt", "9e", 0.5, 0, 0], ["O", "6c", 0, 0, 0.2574], ["O", "18h", 0.1587, 0.8413, 0.0718]], "relaxed_in": "r²SCAN+rVV10", "starting_structure": "a calculated one from the Alexandria database"}, "ground_state": {"method": "r²SCAN+rVV10", "program": "dft", "energy_above_hull_meV_per_atom": 98, "magnetic_order": "antiferromagnetic", "kind_of_order_is_decided_in_this_method": false}, "notes_on_the_results": {"notes": ["Every transition is moved up by 1.61 eV, which makes the least direct gap 2.16 eV, as in HSE06. That is also its band gap.", "The transition across r²SCAN+rVV10's least direct gap is weak: its Kane energy 2|p|²/m is 0.16 eV, as a mean over polarisations (0.24 across c and 0.00 along c). The first transition at that point whose mean Kane energy is 1 eV or more lies 2.41 eV higher. But absorption is strong just above that gap, so the transition across the least direct gap doesn't describe the edge.", "Some polarisation reaches 1 per μm at 2.16 eV, and at 2.25 eV all of them do, a spread of 0.09 eV. By axis, it is first reached at 2.16 eV across c and 2.25 eV along c.", "Up to 9 eV, the mean ε₂, smoothed, has peaks of 10 at 2.3 eV, 8.7 at 5.1 eV, 11 at 6.3 eV and 7.8 at 7.5 eV.", "The mean index doesn't rise from 656 nm to 486, where it is 3.25 and 2.34, so it has no Abbe number.", "Sunlight (AM1.5G) offers 11.4 mA/cm² above the band gap of 2.16 eV, of which a film 500 nm thick on a mirror, with no reflection at its front, absorbs 11.4. With only the radiative loss of a perfect absorber with that gap, a film's efficiency would be 19.5%. That is as uncertain as the absorption near the edge.", "The shift exceeds the gap that it corrects, so the strength of the absorption near the edge is uncertain. Where that absorption is strong, the index is uncertain too, even at long wavelengths. In a magnet one shift for all transitions is crude, and those within an ion's own shell, which colour many such crystals, are missing. Local fields would lower the index and the absorption most for light polarised perpendicular to its layers. In our tests on four layered semiconductors, that index less the one within the layers was 0.2 to 0.6 too high, so a large birefringence may be half the real one, and a small one many times too small or of the wrong sign. If p, d or f levels of Pt form a band edge, spin–orbit coupling mixes them, which can brighten a weak or forbidden transition, though not one that parity forbids, and can shrink the spread between polarisations.", "The remaining notes are on the crystal's structure and ground state.", "The magnetic order is undecided, since the lowest states are too close to rank with confidence."]}, "run_times": {"this_property": ["HSE06 single point with band energies (24 atoms, 36 k-points, bands at 3 k-points, spin-polarised): 76 s on 16 vCPUs (AMD EPYC).", "r²SCAN+rVV10 single point with independent-particle optics, 2 runs (24 atoms, 200 k-points, spin-polarised): 35 s (1 k-point for the optics, 70 empty bands) and 10 min (104 empty bands) on 16 vCPUs (AMD EPYC).", "Together these used 3.2 vCPU-hours."]}}